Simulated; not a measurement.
{"formula": "Y2Cu4ZnSi3", "space_group": "P-4m2", "property": "Bader charges", "method": {"name": "r²SCAN, with Bader's analysis of the density", "program": "our DFT code", "known_error": "In our tests on over 100 crystals, our DFT code's and VASP's mean charges of an element differed by 0.01 e in the median, and by about 0.3 e at most, in perchlorates, where our DFT code's match a calculation with all the electrons."}, "notes": ["Sites are numbered by element in the order of the structure's list, and are given only where an element's atoms differ by 0.05 e or more.", "A Bader charge is not an oxidation state: in a salt it's usually smaller, and in an alloy it also counts how the atoms share the space.", "Our own script averages the atoms' charges, and gives any maximum of the density on a bond between two like atoms of a non-metal or metalloid to those atoms.", "Electrons between the atoms, as in an electride, count as an atom's unless the density has a maximum there."], "structure": {"cell": {"a": 3.98, "c": 9.946}, "sites": [["Y", "2g", 0, 0.5, 0.2445], ["Cu", "1a", 0, 0, 0], ["Cu", "1b", 0.5, 0.5, 0], ["Cu", "2g", 0, 0.5, 0.6365], ["Zn", "1c", 0.5, 0.5, 0.5], ["Si", "1d", 0, 0, 0.5], ["Si", "2g", 0, 0.5, 0.8678]], "relaxed_in": "r²SCAN", "starting_structure": "a calculated one from the Alexandria database"}, "values": {"mean_charges_e": {"Y": 1.73, "Cu": -0.53, "Zn": 0.0, "Si": -0.45}, "charges_of_unlike_sites_e": {"Cu1": -0.37, "Cu2": -0.36, "Cu3": -0.7, "Si1": -0.36, "Si2": -0.49}, "mean_basin_volumes_Å3": {"Y": 15.0, "Cu": 15.0, "Zn": 14.4, "Si": 17.8}}, "ground_state": {"method": "r²SCAN", "program": "our DFT code", "energy_above_hull_meV_per_atom": 9, "magnetic_order": "none"}, "run_times": {"this_property": ["Our DFT code, r²SCAN single point with Bader charges (10 atoms, 588 k-points): 30 s on 4 vCPUs (AMD EPYC)."]}}